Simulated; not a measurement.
{"subject": "a clean grain boundary", "material": "Cu (fcc)", "boundary": "Σ79 (10 7 3)[-111] symmetric tilt boundary", "method": "Plane-wave PAW DFT in our DFT code, at 0 K, without vibrations or spin–orbit coupling. The cell is a periodic bicrystal of 166 atoms, with two equivalent boundaries about 12 Å apart. r²SCAN relaxed its atoms (to 0.01 eV/Å, from a shaken start in place of the program's test for saddles) and its third vector, with the other two held at r²SCAN's bulk lattice. The boundary's energy is the bicrystal's excess over the perfect crystal, on the same k-points in the plane. The work of separation is the energy to part one boundary into two faces in the same repeat, so it has no plastic work and no larger reconstruction. The faces are as the cut leaves them, and may keep part of the boundary. r²SCAN relaxed the faces on a coarser mesh, and their energy is on the bicrystal's. The values in PBEsol and RPBE are single points on r²SCAN's structures, scaled evenly to each method's own bulk volume. The bicrystal's mesh has 42 k-points, a Gaussian smearing of 0.15 eV is extrapolated to none, and the smooth cutoff's middle is 450 eV in r²SCAN, 450 eV in PBEsol and 450 eV in RPBE. The search for lower electronic states was on for these energies.", "search": "Potentials only proposed the structures. 1,293 trials, many with annealing, varied the grains' slide and the boundary's number of atoms, in one coincidence cell alone. Most ran on the learned potential NEP89, and the learned potential PET-MAD ranked the best. The first two searches, which were independent, ended on the same energy. r²SCAN relaxed 3 candidates, and this is the lowest that ended soundly, or the simplest within 0.003 J/m² plus 0.7% of it. The cut is the weakest that the potential found among 146 flat and wavy ones, with the two weakest compared in r²SCAN.", "lab_check": "This sort missed its lab check, of clean boundaries in metals. The median of three of our higher-energy boundaries stood for a polycrystal. The energies were measured hot, and ours are at 0 K. Works of separation are unchecked.", "our_tests": "These are of samples from all our crystals. Of 62 boundaries searched again, about three times as long and from other seeds, 4 fell by 3 to 5% in energy and no other by over 1%. In 30, grains 1.7 times as thick changed the energy by 1.3% on average (at most 6.5%), and the excess volume by 0.03 Å (10% of its mean). Relaxing 13 again, with no symmetry and the program's own tolerances and test for saddles, left 12 within 0.5%, while one grain of the other transformed. On six, VASP's r²SCAN was within 3% of our DFT code's in the work of separation, and in the energy within 4%, or 0.003 J/m² for a twin of 0.02.", "geometry": {"relation": "The upper grain is the lower one turned by 180° about the boundary's normal.", "disorientation_deg": 34.0, "lower_grain's_directions": {"x": "[-111]", "y": "[4 -13 17]"}, "r²SCAN_lattice_constants_A": [3.576, 3.576, 3.576], "in_series": ["symmetric tilt about [-111], at 34.0° (the tilt angle, which is 0° on (110))"]}, "boundary_energy_J_m2": {"r²SCAN": 0.979, "PBEsol": 1.024, "RPBE": 0.793}, "work_of_separation_J_m2": {"r²SCAN": 2.76, "PBEsol": 2.91, "RPBE": 1.92}, "agreement": "The methods agree on the sign of the boundary's energy, and span 24% of r²SCAN's value. The methods agree on the sign of the work of separation, and span 36% of r²SCAN's value.", "r²SCAN_plain_faces": {"about": "r²SCAN relaxed the perfect crystal's slab, 14 Å thick or more and in its smallest repeat, at the flat cut on this plane that the potential found weakest. Where the grains' planes differ, it's the mean of their two slabs. The work to those faces is the work of that cleaving less the boundary's energy.", "work_of_cleaving_the_perfect_crystal_J_m2": 3.76, "work_of_separation_to_those_faces_J_m2": 2.78}, "r²SCAN_form": {"about": "A bond joins atoms within 3.05 Å. An atom is disturbed if its nearest shells, of twelve or more atoms, lie, as a root mean square, over a tenth of the shortest bond from their places in either grain. A hole's radius is the distance from its middle to the nearest nucleus. Counts are for one boundary.", "excess_volume_A3_per_A2": 0.29, "repeat_in_coincidence_cells": 1, "repeat's_area_A2": 80.4, "the_boundary's_plane_is": "no mirror or glide plane", "disturbed_atoms_per_nm2": 37.3, "net_bonds_missing_per_nm2": 19.9, "bonds_cut_in_separation_per_nm2": 51.0, "shortest_distances_A": {"bicrystal": {"Cu–Cu": 2.25}, "bulk": {"Cu–Cu": 2.53}}, "roomiest_hole's_radius_A": {"bicrystal": 2.02, "bulk": 1.79}}, "r²SCAN_sites": {"about": "The 12 most disturbed of the boundary's unlike sites, and then the bulk's.", "columns": ["element", "height_over_the_boundary_A", "in_each_repeat", "bonds", "shortest_bond_A", "mean_bond_A", "voronoi_volume_A3", "bader_charge_e"], "rows": [["Cu", -0.08, 1, 9, 2.31, 2.43, 11.5, -0.08], ["Cu", -0.08, 1, 9, 2.28, 2.41, 11.2, -0.08], ["Cu", -0.1, 1, 10, 2.41, 2.47, 11.7, -0.05], ["Cu", -0.1, 1, 11, 2.46, 2.52, 11.8, -0.05], ["Cu", -0.17, 1, 10, 2.48, 2.64, 13.8, 0.09], ["Cu", -0.19, 1, 11, 2.46, 2.65, 13.5, 0.09], ["Cu", -0.12, 1, 14, 2.45, 2.72, 13.3, 0.07], ["Cu", 1.03, 1, 10, 2.25, 2.47, 11.5, -0.05], ["Cu", -1.21, 1, 10, 2.25, 2.47, 11.6, -0.04], ["Cu", -0.1, 1, 12, 2.43, 2.59, 12.3, 0.0], ["Cu", -0.11, 1, 13, 2.46, 2.65, 12.8, 0.05], ["Cu", 1.09, 1, 11, 2.37, 2.52, 11.7, -0.04], ["Cu", "bulk", null, 12, 2.53, 2.53, 11.4, 0.0]]}, "r²SCAN_other_forms": [{"repeat_in_coincidence_cells": 1, "boundary_energy_J_m2": 0.992, "excess_volume_A3_per_A2": 0.22}, {"repeat_in_coincidence_cells": 1, "boundary_energy_J_m2": 1.043, "excess_volume_A3_per_A2": 0.24}], "r²SCAN_structure": {"about": "The relaxed bicrystal, in Cartesian Å. One boundary lies at z = 12.09, and the other at about 0.", "cell": [[6.193, 0.0, 0.0], [-2.064, 12.975, 0.0], [0.0, 0.0, 24.184]], "atoms": ["Cu 2.10 4.68 1.03", "Cu 4.14 0.83 1.07", "Cu 4.12 9.93 1.09", "Cu 0.05 6.12 1.14", "Cu 2.08 2.28 1.34", "Cu 2.07 11.37 1.40", "Cu 4.13 7.49 1.48", "Cu -0.05 3.61 1.63", "Cu 0.04 12.62 2.08", "Cu 2.08 8.80 2.12", "Cu 4.19 5.01 2.24", "Cu 0.07 1.10 2.28", "Cu 0.03 10.17 2.35", "Cu 2.10 6.43 2.63", "Cu 4.17 2.58 2.73", "Cu 4.14 11.63 2.86", "Cu -0.01 7.77 2.98", "Cu 2.10 3.91 3.27", "Cu 4.19 0.07 3.38", "Cu 4.15 9.17 3.45", "Cu 0.05 5.31 3.56", "Cu 2.12 1.45 3.76", "Cu 2.07 10.58 3.85", "Cu 4.16 6.73 4.02", "Cu 0.04 2.84 4.14", "Cu 0.01 11.92 4.37", "Cu 2.07 8.11 4.48", "Cu 4.18 4.26 4.63", "Cu 0.05 0.38 4.74", "Cu 0.00 9.48 4.84", "Cu 2.10 5.65 5.03", "Cu 4.18 1.81 5.17", "Cu 4.13 10.89 5.31", "Cu 0.01 7.02 5.43", "Cu 2.11 3.17 5.63", "Cu 2.08 12.30 5.75", "Cu 4.13 8.44 5.89", "Cu 0.04 4.57 6.00", "Cu 2.10 0.71 6.16", "Cu 2.06 9.84 6.27", "Cu 4.16 5.98 6.46", "Cu 0.05 2.11 6.59", "Cu 0.00 11.19 6.74", "Cu 2.07 7.35 6.86", "Cu 4.18 3.53 7.06", "Cu 4.14 12.62 7.17", "Cu -0.01 8.74 7.27", "Cu 2.11 4.90 7.43", "Cu 4.17 1.08 7.55", "Cu 4.14 10.16 7.76", "Cu 0.01 6.27 7.87", "Cu 2.11 2.43 8.05", "Cu 2.06 11.55 8.15", "Cu 4.12 7.69 8.33", "Cu 0.04 3.84 8.44", "Cu 0.00 12.94 8.53", "Cu 2.07 9.10 8.63", "Cu 4.18 5.23 8.92", "Cu 0.05 1.37 9.04", "Cu 0.00 10.43 9.17", "Cu 2.06 6.58 9.27", "Cu 4.15 2.84 9.55", "Cu 4.11 11.90 9.62", "Cu -0.03 8.00 9.66", "Cu 2.11 4.21 9.81", "Cu 4.15 0.38 9.85", "Cu 4.20 9.39 10.25", "Cu 0.04 5.53 10.39", "Cu 2.12 1.64 10.48", "Cu 2.08 10.72 10.55", "Cu 4.09 6.89 10.75", "Cu 0.04 3.08 10.81", "Cu 0.02 12.18 10.83", "Cu 2.05 8.32 10.88", "Cu 0.24 0.74 11.90", "Cu 4.40 4.62 11.92", "Cu 0.11 9.82 11.97", "Cu 2.07 5.95 11.98", "Cu 4.21 2.05 11.99", "Cu 4.18 11.15 11.99", "Cu -0.03 7.37 12.00", "Cu 2.19 3.49 12.01", "Cu 2.18 12.59 12.02", "Cu 2.03 8.29 13.12", "Cu -0.01 12.15 13.16", "Cu 0.01 3.04 13.18", "Cu 4.08 6.86 13.23", "Cu 2.05 10.69 13.43", "Cu 2.06 1.60 13.50", "Cu 0.00 5.49 13.58", "Cu 4.18 9.37 13.72", "Cu 4.09 0.36 14.17", "Cu 2.05 4.18 14.21", "Cu -0.06 7.97 14.33", "Cu 4.06 11.88 14.37", "Cu 4.10 2.81 14.44", "Cu 2.03 6.54 14.72", "Cu -0.04 10.40 14.83", "Cu -0.01 1.34 14.96", "Cu 4.14 5.20 15.07", "Cu 2.03 9.07 15.37", "Cu -0.06 12.91 15.47", "Cu -0.02 3.81 15.55", "Cu 4.08 7.66 15.65", "Cu 2.01 11.52 15.85", "Cu 2.06 2.39 15.94", "Cu -0.03 6.24 16.11", "Cu 4.09 10.13 16.23", "Cu 4.12 1.05 16.46", "Cu 2.06 4.87 16.57", "Cu -0.05 8.71 16.72", "Cu 4.08 12.59 16.83", "Cu 4.13 3.49 16.93", "Cu 2.03 7.32 17.12", "Cu -0.05 11.16 17.26", "Cu 0.00 2.08 17.40", "Cu 4.12 5.95 17.52", "Cu 2.02 9.81 17.73", "Cu 2.04 0.68 17.84", "Cu 0.00 4.54 17.98", "Cu 4.08 8.41 18.09", "Cu 2.03 12.26 18.25", "Cu 2.06 3.13 18.36", "Cu -0.03 6.99 18.56", "Cu 4.08 10.86 18.69", "Cu 4.13 1.78 18.83", "Cu 2.06 5.62 18.96", "Cu -0.05 9.45 19.16", "Cu -0.01 0.35 19.26", "Cu 4.14 4.23 19.36", "Cu 2.02 8.08 19.52", "Cu -0.04 11.89 19.64", "Cu -0.01 2.81 19.85", "Cu 4.11 6.70 19.96", "Cu 2.01 10.54 20.14", "Cu 2.07 1.42 20.24", "Cu 0.01 5.28 20.42", "Cu 4.09 9.14 20.53", "Cu 4.13 0.03 20.62", "Cu 2.06 3.88 20.72", "Cu -0.05 7.74 21.01", "Cu 4.08 11.60 21.13", "Cu 4.13 2.55 21.26", "Cu 2.06 6.40 21.36", "Cu -0.03 10.14 21.64", "Cu 0.02 1.07 21.71", "Cu 4.16 4.98 21.75", "Cu 2.02 8.76 21.90", "Cu -0.02 12.59 21.95", "Cu -0.07 3.58 22.34", "Cu 4.09 7.45 22.48", "Cu 2.01 11.33 22.57", "Cu 2.04 2.25 22.65", "Cu 0.03 6.08 22.84", "Cu 4.09 9.89 22.90", "Cu 4.10 0.80 22.93", "Cu 2.07 4.65 22.97", "Cu 3.88 12.24 24.00", "Cu -0.27 8.35 24.01", "Cu 4.02 3.15 24.06", "Cu 2.06 7.03 24.08", "Cu -0.08 10.92 24.08", "Cu -0.05 1.82 24.09", "Cu 4.16 5.60 24.09", "Cu 1.94 9.49 24.10", "Cu 1.94 0.38 24.11"]}, "run_times": ["search for the boundary's low forms, on the learned potential NEP89 (in LAMMPS) and the learned potential PET-MAD, 2 runs: 630 to 665 s each on 16 vCPUs (AMD EPYC).", "r²SCAN relaxation of the bulk, in our DFT code (1 atoms): 13 s on 16 vCPUs (AMD EPYC).", "r²SCAN relaxation of one form of the boundary, with single points of it and of the perfect crystal, in our DFT code, 3 runs (162 to 166 atoms): 304 to 796 s each on 32 vCPUs (AMD EPYC, Intel Xeon).", "r²SCAN single points of the bicrystal and the perfect crystal, in our DFT code, 3 runs (162 to 166 atoms): 1,281 to 4,368 s each on 32 vCPUs (AMD EPYC, AMD EPYC 9755, Intel Xeon).", "search for the weakest cut, on the learned potential PET-MAD (166 atoms): 155 s on 16 vCPUs (AMD EPYC).", "r²SCAN relaxation and single point of the cleaved cell, in our DFT code, 3 runs (99 to 166 atoms): 440 to 5,878 s each on 32 vCPUs (AMD EPYC, Intel Xeon).", "PBEsol relaxation of the bulk, in our DFT code (1 atoms): 12 s on 16 vCPUs (AMD EPYC).", "PBEsol single points of the bicrystal and the perfect crystal, in our DFT code (166 atoms): 1,422 s on 32 vCPUs (AMD EPYC 9755).", "PBEsol single point of the cleaved cell, in our DFT code (166 atoms): 2,063 s on 32 vCPUs (Intel Xeon).", "RPBE relaxation of the bulk, in our DFT code (1 atoms): 13 s on 16 vCPUs (AMD EPYC).", "RPBE single points of the bicrystal and the perfect crystal, in our DFT code (166 atoms): 1,334 s on 32 vCPUs (AMD EPYC 9755).", "RPBE single point of the cleaved cell, in our DFT code (166 atoms): 1,898 s on 32 vCPUs (AMD EPYC 9755).", "search for the perfect crystal's weakest flat cut, on the learned potential PET-MAD (99 atoms): 30 s on 8 vCPUs (AMD EPYC)."]}